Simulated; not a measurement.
{"formula": "KGdSe2", "space_group": "R-3m", "property": "altermagnetism and spin splitting", "method": {"name": "r²SCAN+rVV10", "program": "dft", "known_error": "Its classing of a given order agreed with a second analysis for all 137 antiferromagnets in our tests, so it is as sure as the calculated order and structure."}, "notes": ["These values belong to the calculated collinear order, which may well not be the real one, and another order would have others.", "The remaining notes are on the crystal's structure and ground state.", "The gap in r²SCAN+rVV10 is typically 20 to 30% too narrow, by our tests.", "r²SCAN+rVV10 can choose the wrong magnetic order, or give one to a crystal that really has none."], "values": {"is_altermagnet": false, "largest_spin_moment_within_a_sphere_μB": 6.99}, "structure": {"cell": {"a": 4.219, "c": 22.66}, "sites": [["K", "3a", 0, 0, 0], ["Gd", "3b", 0, 0, 0.5], ["Se", "6c", 0, 0, 0.2365]], "relaxed_in": "r²SCAN+rVV10", "starting_structure": "a calculated one from the Alexandria database"}, "ground_state": {"method": "r²SCAN+rVV10", "program": "dft", "energy_above_hull_meV_per_atom": 0, "magnetic_order": "antiferromagnetic"}, "notes_on_the_results": {"notes": ["In the calculated order, spins are opposed in 2/3 of the Gd–Gd pairs at 4.22 Å. The real crystal's pattern can be another.", "It isn't an altermagnet, since a translation takes one spin's atoms to the other's, which makes the two spins' bands the same at every k-point. None of the orders that were searched is one."]}}